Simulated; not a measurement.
{"formula": "Sc2Zr4N3S3", "space_group": "C2/c", "property": "electric field gradients and quadrupole couplings", "method": {"name": "r²SCAN", "program": "dft", "known_error": "In our tests on 74 crystals, 83 quadrupole couplings of various elements lay typically 10% from the measured ones, and within 25% four times in five, though small ones can be far off."}, "notes": ["The gradients are for atoms at rest. Vzz is the tensor's principal value of largest size. A coupling is the size of eQVzz/h, for the isotope's tabulated quadrupole moment Q (Stone, IAEA, INDC(NDS)-0833, 2021). A site's number counts its element's sites in the structure's order."], "caution": "Some of these results are doubtful; see the notes after them.", "structure": {"cell": {"a": 10.133, "b": 5.866, "c": 12.369, "beta": 105.79}, "sites": [["Sc", "8f", 0.0489, 0.0824, 0.8998], ["Zr", "8f", 0.1153, 0.4172, 0.0976], ["Zr", "8f", 0.2175, 0.4164, 0.4025], ["N", "4c", 0.25, 0.25, 0], ["N", "8f", 0.0807, 0.2408, 0.5002], ["S", "4e", 0, 0.5853, 0.25], ["S", "8f", 0.1658, 0.0831, 0.2499]], "relaxed_in": "r²SCAN", "starting_structure": "a calculated one from the Open Quantum Materials Database"}, "values": {"sites": {"Sc": {"Vzz_1e21_V_per_m2": 0.39, "asymmetry": 0.41, "Vzz_axis": "at 85° to its shortest bond (to N)", "isotope": "45Sc", "quadrupole_coupling_size_MHz": 2.07, "highest_NQR_line_MHz": 0.435}, "Zr1": {"Vzz_1e21_V_per_m2": 0.91, "asymmetry": 0.46, "isotope": "91Zr", "quadrupole_coupling_size_MHz": 3.88, "highest_NQR_line_MHz": 1.12}, "Zr2": {"Vzz_1e21_V_per_m2": 0.99, "asymmetry": 0.53, "isotope": "91Zr", "quadrupole_coupling_size_MHz": 4.23, "highest_NQR_line_MHz": 1.21}, "N1": {"Vzz_1e21_V_per_m2": 0.34, "asymmetry": 0.85, "isotope": "14N", "quadrupole_coupling_size_MHz": 0.17, "highest_NQR_line_MHz": 0.164}, "N2": {"Vzz_1e21_V_per_m2": -0.26, "asymmetry": 0.62, "isotope": "14N", "quadrupole_coupling_size_MHz": 0.13, "highest_NQR_line_MHz": 0.118}, "S1": {"Vzz_1e21_V_per_m2": 3.3, "asymmetry": 0.44, "isotope": "33S", "quadrupole_coupling_size_MHz": 5.54, "highest_NQR_line_MHz": 2.86}, "S2": {"Vzz_1e21_V_per_m2": 3.32, "asymmetry": 0.5, "isotope": "33S", "quadrupole_coupling_size_MHz": 5.57, "highest_NQR_line_MHz": 2.9}}}, "ground_state": {"method": "r²SCAN", "program": "dft", "energy_above_hull_meV_per_atom": 57, "magnetic_order": "none"}, "notes_on_the_results": {"notes": ["At Zr1, Zr2, N1, N2, S1 and S2, a coarser mesh of k-points may change the gradient by up to a quarter, or by 0.04 × 10²¹ V/m² where it is small.", "Where the asymmetry is near 1, Vzz's sign and axis say little."]}, "run_times": {"this_property": ["r²SCAN single point with electric field gradients, 2 runs (24 atoms): 11 s (288 k-points) and 58 s (605 k-points) on 16 vCPUs."]}}